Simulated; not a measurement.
{"formula": "Ag2PbGeS4", "space_group": "Ama2", "property": "phonon spectrum", "method": {"name": "harmonic phonons by finite displacements in r²SCAN", "program": "The DFT code for the forces and phonopy 4.13 for the dynamical matrices, with our own scripts for the force constants, their interpolation and the sums", "known_error": "In our tests of r²SCAN on insulators without moments, the highest optical frequency at Γ, without any longitudinal shift, was typically 1.3% from the measured one (91 crystals) and the entropy at 298 K 1.2% (62), with nine in ten within about 6 and 4%, but one soft polar mode was 30% too low. Those tests had phonopy's usual interpolation, and not this one, which hasn't been tested against measurement. It's least sure for the softest sound waves, which it can make too stiff or too soft, and so for the displacements, above all in layers, chains or molecules."}, "notes": ["The force constants are from frozen waves at 6 distinct wavevectors, on a superlattice that is at least 12 Å across. One further wave was calculated apart, and the interpolation doesn't use it.", "The LO–TO splitting is from Born charges and ε∞ found by perturbation theory with r²SCAN.", "The optical frequencies at Γ are without the shift of the longitudinal modes.", "The sums over the modes are given whether or not the crystal survives to each temperature, and leave out anharmonicity and thermal expansion.", "An instability between the calculated wavevectors could be missed, as could a weak one to a uniform strain.", "The Debye temperature is that of a Debye spectrum with the same mean frequency, and can lie far from the usual one, which rests on the sound waves.", "Wavevectors q are in the reciprocal axes of the conventional cell. After ≡ comes the shortest equivalent one.", "The vibrations are calculated without spin–orbit coupling, which can shift them with such heavy atoms.", "The remaining notes are on the crystal's structure and ground state.", "r²SCAN puts Cu's and Ag's filled d levels too high, so such a compound's gap is typically 0.6 to 1.1 eV too narrow, and can close.", "With spin–orbit coupling a gap in r²SCAN is usually too narrow, so it needn't be nearer the real one than the gap without."], "caution": "Some of these results are doubtful; see the notes after them.", "structure": {"cell": {"a": 10.184, "b": 10.399, "c": 6.887}, "sites": [["Ag", "8c", 0.099, 0.117, 0], ["Pb", "4a", 0, 0, 0.484], ["Ge", "4b", 0.25, 0.2986, 0.4461], ["S", "4b", 0.25, 0.1172, 0.6148], ["S", "4b", 0.25, 0.4599, 0.6574], ["S", "8c", 0.0692, 0.3025, 0.2628]], "relaxed_in": "r²SCAN", "starting_structure": "a calculated one from the Materials Project"}, "values": {"has_imaginary_modes": null, "highest_frequency_cm-1": 401, "optical_frequencies_at_gamma_cm-1": [7, 28, 36, 40, 41, 42, 44, 47, 47, 48, 59, 66, 67, 70, 77, 92, 99, 102, 104, 111, 119, 151, 163, 169, 175, 192, 198, 201, 211, 217, 223, 232, 240, 246, 253, 259, 266, 352, 354, 370, 372, 375, 384, 385, 385], "highest_longitudinal_frequency_at_gamma_cm-1": 401, "frequencies_at_zone_boundary_cm-1": {"q = (0, 0, 1) ≡ (0, 1, 0)": [15, 20, 23, 35, 36, 36, 38, 45, 46, 47, 52, 52, 54, 55, 60, 70, 79, 83, 106, 108, 121, 123, 124, 142, 144, 154, 159, 162, 165, 206, 209, 215, 223, 229, 240, 247, 250, 255, 259, 271, 354, 356, 368, 374, 378, 381, 390, 391], "q = (1/2, 0, 0)": [15, 15, 26, 26, 33, 33, 42, 42, 45, 45, 52, 52, 56, 56, 60, 60, 78, 78, 90, 90, 100, 100, 131, 131, 159, 159, 172, 172, 193, 193, 204, 204, 226, 226, 241, 241, 252, 252, 265, 265, 353, 353, 370, 370, 385, 385, 390, 390], "q = (0, 1/2, 1/2)": [18, 24, 26, 30, 34, 35, 40, 43, 47, 47, 48, 51, 53, 54, 67, 71, 75, 79, 96, 101, 110, 114, 119, 138, 142, 159, 164, 168, 190, 196, 204, 208, 220, 237, 238, 243, 244, 250, 260, 267, 354, 355, 369, 374, 375, 381, 386, 396], "q = (1/2, 0, 1) ≡ (1/2, 1, 0)": [20, 20, 30, 30, 37, 37, 39, 39, 48, 48, 52, 52, 56, 56, 63, 63, 78, 78, 112, 112, 119, 119, 126, 126, 147, 147, 164, 164, 192, 192, 209, 209, 227, 227, 243, 243, 255, 255, 264, 264, 355, 355, 370, 370, 380, 380, 391, 391], "q = (1/2, 1/2, 1/2)": [21, 22, 30, 30, 35, 36, 40, 44, 45, 47, 50, 51, 54, 56, 62, 64, 81, 82, 91, 94, 111, 114, 128, 133, 151, 158, 164, 170, 192, 194, 206, 208, 223, 225, 238, 242, 255, 256, 257, 259, 354, 355, 369, 371, 377, 382, 389, 392]}, "dispersion_cm-1": {"(ζ, 0, 0)": {"ζ = 0": [0, 0, 0, 7, 29, 38, 41, 42, 44, 47, 47, 48, 57, 62, 66, 67, 70, 77, 92, 99, 102, 104, 119, 129, 159, 163, 169, 175, 193, 198, 201, 217, 223, 227, 232, 240, 246, 259, 266, 266, 352, 354, 371, 372, 384, 385, 385, 392], "ζ = 1/4*": [9, 13, 16, 27, 30, 36, 38, 43, 44, 47, 48, 48, 57, 58, 62, 70, 71, 77, 92, 93, 101, 101, 125, 131, 159, 162, 169, 174, 193, 196, 199, 212, 224, 227, 235, 244, 245, 257, 266, 266, 353, 354, 370, 371, 384, 385, 387, 392], "ζ = 1/2": [15, 15, 26, 26, 33, 33, 42, 42, 45, 45, 52, 52, 56, 56, 60, 60, 78, 78, 90, 90, 100, 100, 131, 131, 159, 159, 172, 172, 193, 193, 204, 204, 226, 226, 241, 241, 252, 252, 265, 265, 353, 353, 370, 370, 385, 385, 390, 390]}, "(0, ζ, 0)": {"ζ = 0": [0, 0, 0, 7, 28, 36, 40, 41, 42, 45, 47, 47, 48, 59, 66, 67, 70, 82, 92, 99, 104, 111, 116, 119, 151, 165, 169, 175, 192, 201, 211, 217, 223, 223, 232, 240, 246, 253, 259, 270, 352, 354, 371, 375, 380, 385, 385, 397], "ζ = 1/2*": [11, 19, 27, 29, 34, 37, 40, 41, 43, 44, 48, 50, 55, 58, 59, 70, 74, 79, 98, 105, 109, 114, 119, 138, 152, 160, 161, 164, 182, 202, 205, 219, 222, 231, 231, 245, 247, 255, 259, 271, 352, 355, 370, 374, 381, 382, 386, 394], "ζ = 1": [15, 20, 23, 35, 36, 36, 38, 45, 46, 47, 52, 52, 54, 55, 60, 70, 79, 83, 106, 108, 121, 123, 124, 142, 144, 154, 159, 162, 165, 206, 209, 215, 223, 229, 240, 247, 250, 255, 259, 271, 354, 356, 368, 374, 378, 381, 390, 391]}, "(0, 0, ζ)": {"ζ = 0": [0, 0, 0, 7, 28, 36, 40, 41, 43, 44, 47, 47, 49, 59, 66, 70, 77, 80, 99, 102, 104, 106, 111, 119, 151, 163, 169, 181, 192, 198, 205, 211, 217, 223, 232, 240, 246, 253, 266, 270, 354, 354, 372, 373, 375, 384, 385, 401], "ζ = 1/2*": [15, 24, 26, 26, 35, 36, 40, 41, 49, 49, 50, 51, 53, 55, 57, 72, 80, 80, 98, 102, 115, 118, 118, 130, 148, 155, 166, 170, 188, 198, 204, 208, 214, 237, 237, 242, 247, 248, 261, 269, 354, 354, 368, 374, 376, 381, 386, 395], "ζ = 1": [15, 20, 23, 35, 36, 36, 38, 45, 46, 47, 52, 52, 54, 55, 60, 70, 79, 83, 106, 108, 121, 123, 124, 142, 144, 154, 159, 162, 165, 206, 209, 215, 223, 229, 240, 247, 250, 255, 259, 271, 354, 356, 368, 374, 378, 381, 390, 391]}}, "density_of_states": {"bin_width_cm-1": 20, "percent_of_modes": [3, 11, 16, 6, 4, 6, 3, 4, 4, 4, 5, 5, 8, 3, 0, 0, 0, 4, 6, 6]}, "mean_frequency_cm-1": 165, "mean_frequency_by_element_cm-1": {"Ag": 68, "Pb": 50, "Ge": 206, "S": 231}, "debye_temperature_of_the_mean_frequency_K": 316, "widest_gap_cm-1": 81, "branch_groups": [{"branches": 40, "range_cm-1": [0, 271], "kinetic_energy_percent": {"S": 45, "Ag": 30, "Pb": 15, "Ge": 10}}, {"branches": 2, "range_cm-1": [352, 356], "kinetic_energy_percent": {"S": 98}}, {"branches": 6, "range_cm-1": [368, 401], "kinetic_energy_percent": {"S": 69, "Ge": 31}}], "zero_point_energy_meV_per_atom": 30.6, "vibrational_free_energy_meV_per_atom": {"50 K": 29, "100 K": 22, "200 K": -4, "298 K": -41, "600 K": -195, "1000 K": -459}, "vibrational_entropy_J_per_K_mol_atoms": {"50 K": 9.0, "100 K": 18.0, "200 K": 31.2, "298 K": 40.1, "600 K": 56.8, "1000 K": 69.4}, "isochoric_heat_capacity_J_per_K_mol_atoms": {"50 K": 10.2, "100 K": 16.1, "200 K": 21.4, "298 K": 23.1, "600 K": 24.5, "1000 K": 24.8}, "isochoric_specific_heat_at_298_K_J_per_g_K": 0.297, "mean_on_site_force_constant_N_per_m": {"Ag": 50, "Pb": 43, "Ge": 251, "S": 120}, "rms_displacement_along_one_axis_at_298_K_Å": null, "rms_displacement_along_one_axis_at_0_K_Å": null, "rms_displacement_by_axis_at_298_K_Å": null}, "ground_state": {"method": "r²SCAN", "program": "dft", "energy_above_hull_meV_per_atom": 0, "magnetic_order": "none"}, "notes_on_the_results": {"notes": ["For the interpolation, each force constant, apart from the dipoles' part, which is summed by Ewald's method, is shared among its pair's periodic images, with weights that fall as the seventh power of their distance, and the shares are then adjusted to meet Born and Huang's conditions of rotational invariance and zero stress. That leaves the modes at the superlattice's own wavevectors as they were calculated.", "Calculated apart, the lowest mode is 6 cm⁻¹ at q = (0, 1/4, 0), where the interpolation gives 6.", "The mode of 7 cm⁻¹ at Γ is within the calculation's noise of zero, and so might be imaginary.", "The zone's boundary is listed only where a wave doubles the cell. The softest mode there has 76% of its kinetic energy on Ag and 22% on Pb. Ag moves furthest.", "A mode at Γ or on the zone's boundary is too soft, beside the calculation's noise, to be sure of its frequency or that it's real, so the displacements are unsettled and may be far off, and the sums at 50 to 200 K are less sure than the rest.", "The dispersion's lines are in the reciprocal axes of the conventional cell, and run from Γ up to the wave that doubles the primitive cell. A point with * is interpolated, which is least sure for the lowest branches, and can make a real mode imaginary, or an imaginary one real. At ζ = 0 the longitudinal modes have their shift for that direction."]}, "run_times": {"this_property": ["r²SCAN single point (16 atoms, 128 k-points): 54 s on 4 vCPUs (AMD EPYC).", "r²SCAN single point, 134 runs: from 12 s (16 atoms, 128 k-points) to 7.0 min (128 atoms, 15 k-points) on 16 vCPUs, summing to 2.8 h.", "r²SCAN DFPT permittivity and Born charges with their ground state (16 atoms, 48 k-points, further k-points of its own for the field's response): 2.0 min on 4 vCPUs (Intel Xeon 6975P-C).", "phonopy, phonon spectrum and thermal properties from given force constants (16 atoms): 3 s on 4 vCPUs (AMD EPYC).", "phonopy, phonon spectrum and thermal properties from given force constants (16 atoms): 19 s on 1 vCPU (Intel Xeon).", "phonopy, phonon density of states from given force constants (16 atoms): 4 s on 1 vCPU (Intel Xeon).", "phonopy, phonon dispersion from given force constants (16 atoms): 1 s on 1 vCPU (Intel Xeon).", "Together these used 44 vCPU-hours."]}}